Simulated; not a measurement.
{"formula": "MnH2Cl4", "space_group": "C2/m", "property": "magnetic ground state among collinear orders", "method": {"name": "r²SCAN+U+rVV10 (U = 1.7 eV on Mn)", "program": "dft", "known_error": "On oxides and halides with a U in our tests, it told rightly whether a magnet has a net moment or is an antiferromagnet in 158 of 184, missed measured ordered moments by 0.3 μB on average, and gave an order to 10 of 11 that really have none. Its competing phases and elements may have used any of our builds. Put on one zero, their energies agreed within 0.13 meV per atom in nine of ten, but about one magnetic run in fifty ended in another state."}, "notes": ["The moments are spins alone, and a site's is that within a sphere whose radius is about 0.4 of its atom's shortest bond.", "A label such as Cl2 counts that element's sites, in the structure's order.", "In our tests on five chlorides and bromides, the gap in r²SCAN with a U was up to 1.5 eV too narrow."], "caution": "Some of these results are doubtful; see the notes after them.", "structure": {"cell": {"a": 11.621, "b": 3.688, "c": 6.47, "beta": 94.22}, "sites": [["Mn", "2a", 0, 0, 0], ["H", "4i", 0.2294, 0, 0.2711], ["Cl", "4i", 0.129, 0, 0.3563], ["Cl", "4i", 0.3804, 0, 0.1324]], "relaxed_in": "r²SCAN+U+rVV10 (U = 1.7 eV on Mn)", "starting_structure": "a calculated one from the Alexandria database"}, "values": {"magnetic_order": "antiferromagnetic", "kind_of_order_is_decided_in_this_method": false, "net_moment_μB_per_formula_unit": 0.0, "site_moments_μB": {"Mn": [4.48, -4.48], "Cl2": [0.04, -0.04]}, "list_of_orders": [{"order": "the ground state's order (spins opposed in none of the Mn–Mn pairs at 3.69 Å, all at 6.10 Å and all at 6.47 Å)", "energy_meV_per_magnetic_atom": -0.5}, {"order": "spins opposed in none of the Mn–Mn pairs at 3.69 Å, all at 6.10 Å and none at 6.47 Å", "energy_meV_per_magnetic_atom": -0.4}, {"order": "spins opposed in none of the Mn–Mn pairs at 3.69 Å, none at 6.10 Å and all at 6.47 Å", "energy_meV_per_magnetic_atom": -0.3}, {"order": "parallel spins", "energy_meV_per_magnetic_atom": 0}, {"order": "spins opposed in all of the Mn–Mn pairs at 3.69 Å, half at 6.10 Å and none at 6.47 Å", "energy_meV_per_magnetic_atom": 3.7}]}, "ground_state": {"method": "r²SCAN+U+rVV10", "program": "dft", "energy_above_hull_meV_per_atom": 24}, "notes_on_the_results": {"notes": ["By their coarse meshes of k-points, the list's energies can be several meV off.", "The crystal's relaxation moved far from the starting structure.", "The crystal's relaxation began in space group P-1 with 7 atoms in the primitive cell, and ended within 0.03 Å of the higher symmetry of space group C2/m.", "The magnetic order is undecided, since the lowest states are too close to rank with confidence. One of them has a net moment of 5.0 μB per formula unit, and the values are for another. Spins are parallel out to 3.69 Å, and opposed in all of the Mn–Mn pairs at 6.10 Å and in all at 6.47 Å.", "This is the lowest state found from 12 collinear starts. The list's distances and energies, per Mn, are from rougher runs with fewer k-points, on the structure relaxed from parallel spins. With the two compared states relaxed and with the full k-points, this state lies 0.5 meV per Mn below parallel spins. The gap depends on the order: in r²SCAN+U+rVV10 and on the same k-points, another state, with a net moment of 5.0 μB per formula unit, has a gap that is 0.17 eV narrower. In the rougher runs, an opposed order at +1.3 meV per Mn has a gap in r²SCAN+U+rVV10 that is 0.51 eV wider than parallel spins'. The list leaves out further states, from +1.3 up."]}}